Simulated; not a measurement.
{"formula": "BaCeO3", "space_group": "Pm-3m", "property": "Bader charges", "method": {"name": "r²SCAN, with Bader's analysis of the density", "program": "our DFT code", "known_error": "In our tests on over 100 crystals, our DFT code's and VASP's mean charges of an element differed by 0.01 e in the median, and by about 0.3 e at most, in perchlorates, where our DFT code's match a calculation with all the electrons."}, "notes": ["A Bader charge is not an oxidation state: in a salt it's usually smaller, and in an alloy it also counts how the atoms share the space.", "Our own script averages the atoms' charges, and gives any maximum of the density on a bond between two like atoms of a non-metal or metalloid to those atoms.", "The remaining notes are on the crystal's structure and ground state.", "The gap in r²SCAN is typically 20 to 30% too narrow, by our tests."], "values": {"mean_charges_e": {"Ba": 1.61, "Ce": 2.32, "O": -1.31}, "mean_basin_volumes_Å3": {"Ba": 25.7, "Ce": 15.0, "O": 15.7}}, "structure": {"cell": {"a": 4.444}, "sites": [["Ba", "1a", 0, 0, 0], ["Ce", "1b", 0.5, 0.5, 0.5], ["O", "3c", 0, 0.5, 0.5]], "relaxed_in": "r²SCAN", "starting_structure": "a calculated one from the Materials Project"}, "ground_state": {"method": "r²SCAN", "program": "our DFT code", "energy_above_hull_meV_per_atom": 48, "magnetic_order": "none"}, "notes_on_the_results": {"notes": ["The remaining notes are on the crystal's structure and ground state.", "The crystal lies 48 meV per atom above another structure of this formula, a measured one (COD 2106625) in space group Pnma."]}, "run_times": {"this_property": ["Our DFT code, r²SCAN single point with Bader charges (5 atoms, 500 k-points): 5 s on 4 vCPUs (AMD EPYC)."]}}